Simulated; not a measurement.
{"formula": "MgFeIr2", "space_group": "P4/mmm", "property": "magnetocrystalline anisotropy and orbital moments", "method": {"name": "r²SCAN with spin–orbit coupling, in the projected form, by second variation, summed by tetrahedra", "program": "dft", "known_error": "On 20 ferromagnetic metals in our tests, given their measured structures and orders, it had the measured easy direction for 16 and the anisotropy constant within a factor of two for 10, but another order can reverse its sign. r²SCAN has no unique form for spins that can tilt. On 60 random magnets with small cells, in the DFT code but with smearing, older PAW data and coarser k-meshes, the spin–orbit part in its multicollinear form, which we trust less, differed from the projected form's by a median of 21%, and had the other sign for 6. In the projected form, second variation came within 10% of self-consistent runs for 56 of the 58 of those that had both."}, "notes": ["These values belong to the calculated collinear order, which may well not be the real one, and another order would have others.", "The anisotropy is for 0 K, and includes the dipolar energy. We haven't tested the orbital moments against measurements.", "The remaining notes are on the crystal's structure and ground state.", "r²SCAN puts the magnetic metals Cr, Fe and Co too low in energy beside many of their compounds, so one that has been made can seem unstable, most of all where that element is among its competing phases.", "r²SCAN can give a metal moments that are too large, or that the real one lacks, and can choose the wrong order."], "caution": "Some of these results are doubtful; see the notes after them.", "values": {"anisotropy_constant_MJ_per_m3": 0.7, "anisotropy_energy_meV_per_magnetic_atom": 0.25, "easy_axis": "c", "direction_is_clear_of_the_k_point_error": false, "spin_magnetisation_T": 0.88, "orbital_moments_μB": {"spins along c": {"Fe": 0.106, "Ir": 0.079}, "spins along [110]": {"Fe": 0.094, "Ir": 0.067}}}, "structure": {"cell": {"a": 3.029, "c": 6.154}, "sites": [["Mg", "1a", 0, 0, 0], ["Fe", "1b", 0, 0, 0.5], ["Ir", "2h", 0.5, 0.5, 0.2656]], "relaxed_in": "r²SCAN", "starting_structure": "a calculated one from the Alexandria database"}, "ground_state": {"method": "r²SCAN", "program": "dft", "energy_above_hull_meV_per_atom": 5, "magnetic_order": "ferromagnetic"}, "notes_on_the_results": {"notes": ["Spin–orbit coupling is added to the collinear state by second variation. In r²SCAN the spin moments within atomic spheres are Fe 3.41, Ir 0.50 μB. The magnetic atoms are taken to be those of Fe.", "The easy axis comes out as c. Spins at right angles to it, along [110], cost 0.247 meV per magnetic atom more, so K = 0.70 MJ/m³, to within about 0.40 from the k-points and how they are summed. K is too near its error, so which direction is easier isn't settled.", "In meV per magnetic atom, the energy along [110] less that along c is made of +0.048 from spin–orbit coupling in second variation with smearing, +0.279 from removing the smearing and −0.080 from the dipolar fields between the atoms (without a sample's shape). Half the change in each element's spin–orbit energy is Mg −0.002, Fe +0.367, Ir −0.459. That splits what two elements cause together equally between them, and would add up to the first part if second order were exact. Here the shares add up to −0.095, which is far from it, so they are at best a rough guide to which element causes the anisotropy.", "Orbital moments are means over a site's atoms, projected on orthogonalised (Löwdin) atomic orbitals, in second variation, and positive where parallel to the atom's spin.", "The anisotropy field 2|K|/M would be 2.00 T and the hardness 1.06, but no field, magnetic hardness or energy product is given as a value, since K's sign isn't settled.", "The elements' parts nearly cancel, so second variation may be far off a self-consistent result.", "The dipolar part is summed over the spin density of the run without spin–orbit coupling. It leaves out each atom's field on itself, taking an atom to be all the points that lie nearest to it.", "In its projected form, r²SCAN sees the spin density only along the direction that is being tested, so a tilt of the spins away from that direction has no exchange field.", "By the DFT code's own check, second variation's spin–orbit part may be off even in sign, through terms of higher order in the coupling or too coarse a k-mesh.", "The finest k-mesh has 23,328 points. The directions' energies are summed on it by tetrahedra, which have no smearing but converge more slowly with the k-mesh. The density, the spin and orbital moments and the elements' shares have a Gaussian smearing of 0.1 eV. The PAW data and the cutoff, of 627 eV, are the defaults of the DFT code.", "The remaining notes are on the crystal's structure and ground state.", "The crystal's relaxation moved far from the starting structure."]}, "run_times": {"this_property": ["r²SCAN single point (4 atoms, 864 k-points, spin-polarised): 13 s on 4 vCPUs (Intel Xeon).", "NumPy and SciPy, dipolar sum over the spin density: 1 s on 4 vCPUs (Intel Xeon).", "r²SCAN single point with force-theorem magnetic anisotropy, continued from the converged state, 2 runs (4 atoms, 864 k-points, spin-polarised): 86 s (6,912-point k-mesh for the non-self-consistent bands) and 2.7 min (23,328-point k-mesh for the non-self-consistent bands) on 4 vCPUs (Intel Xeon).", "Together these used 18 vCPU-minutes."]}}